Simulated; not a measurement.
{"formula": "Ge4Se3S", "space_group": "P-1", "property": "Seebeck coefficient against doping and temperature", "of": {"carriers": "electrons"}, "method": {"name": "Boltzmann equation at a constant relaxation time, on r²SCAN's bands with spin–orbit coupling and without rVV10", "program": "The DFT code and BoltzTraP2 26.3.1", "known_error": "In our only tests with gaps over 1 eV in r²SCAN, on three oxides and TiCoSb, whose gaps reach 2.2 eV, it fell short of all 14 measured coefficients, typically by a third. Our checks add no k-points between the lines that a note describes, so a value can occasionally be off by several times what they show, above all where many bands cross near an edge, as in a supercell."}, "notes": ["Each mass is that of one parabolic band with as many electrons and the same conductivity or Seebeck coefficient. Those are of the electrons alone, and count the undoped crystal's own among them.", "The values without an axis are for grains of all orientations side by side. In so low a symmetry the axes are the conductivity's principal ones, which are found anew at each doping and temperature.", "While one sign of carrier conducts, the coefficient depends on how the relaxation time changes with energy, and not on its length. The second set of values has scattering in proportion to the density of states, which in doped crystals missed measurements by more, nearly always falling short, and sometimes had the wrong sign.", "The highest power factor is sought among the dopings of 10¹⁷ to 10²¹ per cm³ that give the coefficient the carriers' own sign, and leave the Fermi level within 0.5 eV of the gap.", "Doping only moves the Fermi level in the static crystal's bands, which is crude at 10²¹ per cm³. Phonon drag and polarons are left out, and whether the crystal can be so doped or so heated isn't calculated.", "The remaining notes are on the crystal's structure and ground state.", "The gap in r²SCAN+rVV10 is typically 20 to 30% too narrow, by our tests."], "caution": "Some of these results are doubtful; see the notes after them.", "values": {"net_doping_per_cm3": [1e+18, 1e+19, 1e+20, 1e+21], "seebeck_coefficient_microvolt_per_K": {"300 K": [-464, -276, -151, -48], "600 K": [-619, -423, -243, -90], "900 K": [-671, -489, -296, -122]}, "seebeck_coefficient_with_scattering_by_density_of_states_microvolt_per_K": {"300 K": [-382, -188, -31, -29], "600 K": [-495, -300, -126, -50], "900 K": [-566, -379, -194, -70]}, "seebeck_coefficient_by_axis_microvolt_per_K": {"best conducting": {"300 K": [-448, -258, -128, -47], "600 K": [-596, -400, -224, -86], "900 K": [-659, -472, -282, -116]}, "second": {"300 K": [-572, -385, -217, -50], "600 K": [-679, -481, -282, -94], "900 K": [-698, -518, -320, -128]}, "third": {"300 K": [-513, -327, -194, -50], "600 K": [-660, -463, -272, -97], "900 K": [-681, -514, -318, -135]}}, "conductivity_over_relaxation_time_1e18_per_ohm_m_s": {"300 K": [0.099, 0.98, 8.7, 68], "600 K": [0.082, 0.82, 7.8, 64], "900 K": [0.074, 0.71, 6.9, 59]}, "conductivity_over_relaxation_time_by_axis_1e18_per_ohm_m_s": {"best conducting": {"300 K": [0.25, 2.4, 19, 120], "600 K": [0.17, 1.7, 15, 110], "900 K": [0.14, 1.3, 13, 100]}, "second": {"300 K": [0.026, 0.28, 4.5, 54], "600 K": [0.045, 0.46, 5.0, 51], "900 K": [0.05, 0.49, 4.9, 47]}, "third": {"300 K": [0.025, 0.25, 3.1, 33], "600 K": [0.031, 0.31, 3.2, 31], "900 K": [0.032, 0.31, 3.1, 30]}}, "undoped_seebeck_coefficient_microvolt_per_K": {"600 K": -555, "900 K": -368}, "undoped_seebeck_coefficient_with_scattering_by_density_of_states_microvolt_per_K": {"600 K": -694, "900 K": -433}, "undoped_seebeck_coefficient_by_axis_microvolt_per_K": {"best conducting": {"600 K": -691, "900 K": -480}, "second": {"600 K": -401, "900 K": -323}, "third": {"600 K": -201, "900 K": -85}}, "undoped_conductivity_over_relaxation_time_1e18_per_ohm_m_s": {"600 K": 0.00019, "900 K": 0.015}, "undoped_conductivity_over_relaxation_time_by_axis_1e18_per_ohm_m_s": {"best conducting": {"600 K": 0.00037, "900 K": 0.025}, "second": {"600 K": 0.00012, "900 K": 0.011}, "third": {"600 K": 9.1e-05, "900 K": 0.0083}}, "undoped_carriers_of_each_sign_per_cm3": {"600 K": 1700000000000000.0, "900 K": 1.5e+17}, "fermi_level_above_the_conduction_band_bottom_eV": {"300 K": [-0.07, 0.0, 0.08, 0.25], "600 K": [-0.22, -0.1, 0.04, 0.23], "900 K": [-0.39, -0.22, -0.03, 0.21]}, "conductivity_mass_in_electron_masses": {"300 K": [0.28, 0.29, 0.32, 0.42], "600 K": [0.34, 0.35, 0.36, 0.44], "900 K": [0.39, 0.4, 0.41, 0.48]}, "seebeck_mass_in_electron_masses": {"300 K": [0.8, 0.84, 1.3, 1.6], "600 K": [1.3, 1.3, 1.5, 1.6], "900 K": [1.5, 1.5, 1.5, 1.5]}, "highest_power_factor_over_relaxation_time_1e10_W_per_m_K2_s": {"300 K": 26, "600 K": 63, "900 K": 95}, "doping_at_that_power_factor_per_cm3": {"300 K": 3e+20, "600 K": 4e+20, "900 K": 6e+20}, "seebeck_coefficient_at_that_power_factor_microvolt_per_K": {"300 K": -106, "600 K": -146, "900 K": -160}, "gap_of_these_bands_eV": 1.12}, "structure": {"cell": {"a": 5.877, "b": 5.877, "c": 11.481, "alpha": 101.78, "beta": 102.24, "gamma": 100.62}, "sites": [["Ge", "2i", 0.1279, 0.2457, 0.1247], ["Ge", "2i", 0.2415, 0.6162, 0.6207], ["Ge", "2i", 0.244, 0.8698, 0.3799], ["Ge", "2i", 0.3624, 0.255, 0.8678], ["Se", "2i", 0.2074, 0.6968, 0.1511], ["Se", "2i", 0.2975, 0.8065, 0.8499], ["Se", "2i", 0.3034, 0.2988, 0.3547], ["S", "2i", 0.1889, 0.2113, 0.6501]], "relaxed_in": "r²SCAN+rVV10", "starting_structure": "an ordered model of a disordered alloy, made by putting other elements into a structure from the Materials Project or the Crystallography Open Database and relaxing it with the learned potential PET-OMat"}, "ground_state": {"method": "r²SCAN+rVV10", "program": "dft", "energy_above_hull_meV_per_atom": 31, "magnetic_order": "none"}, "notes_on_the_results": {"notes": ["The undoped crystal's own electrons and holes change the coefficient by 10 μV/K or more up to 10¹⁸ per cm³ at 900 K, and the second set's often at heavier doping and lower temperature too. Those values hang on the gap, and on giving electrons and holes the same relaxation time. r²SCAN usually makes a gap too narrow. HSE06 gives these bands a gap of 1.43 eV.", "The bands have a gap of 1.12 eV, against a gap of 1.13 eV without spin–orbit coupling.", "Within 0.3 eV of their bottom, the conduction bands have minima at Γ (one valley), at a point near k = (0.35, 0.33, −0.17) (2 valleys, 0.09 eV higher), at a point near k = (0.4, −0.25, 0.42) (2 valleys, 0.10 eV higher), at a point near k = (−0.24, 0.4, 0.42) (2 valleys, 0.10 eV higher) and further off at other points. Here k is in the reciprocal axes of the conventional cell. Valleys with a barrier of under 15 meV between them count as one. Where two bands cross, the interpolation can make the crossing look like a valley.", "The sums count the calculated bands' states within 1.2 eV of the band edges, with BoltzTraP2's limit on the Fermi function's argument (fd._FD_XMAX) set to 60. For the second set, our script finds the mean squared velocity at each energy in bins of 0.005 meV, on up to eight randomly shifted k-meshes.", "BoltzTraP2 interpolated the bands from 3,858 k-points that symmetry leaves distinct, and misses further points near the edges by about 1 meV. The crystal's lattice planes lie up to 10.9 Å apart, so each k-point near a band edge was put on a line of 16 across the zone, at right angles to those planes. As a check, the sums were repeated with lines of half as many, and with a Fourier series that is smoother from one line to the next, each time with other random shifts. That changes the given tables of Seebeck coefficients and conductivities by 2% or less, with a coefficient's size taken as at least 86 μV/K and at most 500.", "The undoped values hang on the gap, and the coefficient above all on the assumption that electrons and holes have the same relaxation time. At 600 K they hold only for a perfect crystal, since a real one's defects can outnumber so few carriers. At 300 K so few carriers cross the gap that they aren't given."]}, "run_times": {"this_property": ["r²SCAN single point (16 atoms, 32 k-points): 13 s on 4 vCPUs (AMD EPYC).", "r²SCAN single point (16 atoms, 140 k-points): 18 s on 16 vCPUs (AMD EPYC).", "r²SCAN single point with band energies, 2 runs (16 atoms, 32 k-points): 13 s (bands at 82 k-points) and 20 s (bands at 133 k-points) on 16 vCPUs (AMD EPYC).", "r²SCAN single point with band energies (16 atoms, 32 k-points, bands at 15 k-points): 17 s on 4 vCPUs (AMD EPYC).", "r²SCAN+SOC single point with band energies, 24 runs (16 atoms, 32 k-points): from 54 s (bands at 71 k-points) to 18 min (bands at 172 k-points) on 16 vCPUs, summing to 1.8 h.", "BoltzTraP2, band interpolation and Boltzmann transport, 3 runs (16 atoms, 16 bands): from 29 s (1,930 irreducible k-points) to 93 s (3,858 irreducible k-points) on 4 vCPUs (AMD EPYC), summing to 3.5 min.", "BoltzTraP2, band interpolation and search for valleys (16 atoms, 16 bands, 603 irreducible k-points): 7 s on 4 vCPUs (AMD EPYC).", "Together these used 29 vCPU-hours."]}}